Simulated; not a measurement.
{"formula": "Sr6Bi3As", "space_group": "P2_1/c", "property": "Bader charges", "method": {"name": "r²SCAN+rVV10, with Bader's analysis of the density", "program": "our DFT code", "known_error": "In our tests on over 100 crystals, our DFT code's and VASP's mean charges of an element differed by 0.01 e in the median, and by about 0.3 e at most, in perchlorates, where our DFT code's match a calculation with all the electrons."}, "notes": ["A Bader charge is not an oxidation state: in a salt it's usually smaller, and in an alloy it also counts how the atoms share the space.", "Our own script averages the atoms' charges, and gives any maximum of the density on a bond between two like atoms of a non-metal or metalloid to those atoms.", "The values leave out spin–orbit coupling.", "The remaining notes are on the crystal's structure and ground state.", "The ground state's two gaps alone don't show whether spin–orbit coupling has inverted the bands.", "Without spin–orbit coupling, the gap in r²SCAN+rVV10 of a compound of Pb, Bi or Po can be far wider than the real one, as it is in PbTe and Bi₂Te₃.", "With spin–orbit coupling a gap in r²SCAN+rVV10 is usually too narrow, unless the bands are inverted, so it needn't be nearer the real one than the gap without."], "structure": {"cell": {"a": 8.104, "b": 8.693, "c": 14.028, "beta": 124.89}, "sites": [["Sr", "4e", 0.1288, 0.1803, 0.4355], ["Sr", "4e", 0.2525, 0.6983, 0.4281], ["Sr", "4e", 0.4008, 0.0692, 0.2587], ["Bi", "2a", 0, 0, 0], ["Bi", "4e", 0.2222, 0.0788, 0.7477], ["As", "2d", 0.5, 0, 0.5]], "relaxed_in": "r²SCAN+rVV10", "starting_structure": "a calculated one from the Alexandria database"}, "values": {"mean_charges_e": {"Sr": 1.38, "Bi": -2.06, "As": -2.12}, "mean_basin_volumes_Å3": {"Sr": 24.3, "Bi": 69.5, "As": 51.0}}, "ground_state": {"method": "r²SCAN+rVV10", "program": "our DFT code", "energy_above_hull_meV_per_atom": 54, "magnetic_order": "none"}, "run_times": {"this_property": ["Our DFT code, r²SCAN+rVV10 single point with Bader charges (20 atoms, 60 k-points): 31 s on 16 vCPUs (AMD EPYC)."]}}